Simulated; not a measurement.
{"fragment": "CHOH", "formula": "CH2O", "covered_by": "C6H6*, 2 in the cell, or 1.2 a nm²", "abbreviations": {"C6H6": "benzene, C6H6"}, "face": "Mo(321)", "about": "Part of a network of reactions for the thermal atomic layer deposition of Mo on itself. The slab was cut from the crystal at rev-vdW-DF2's lattice (a = 3.149 Å), and is 8.2 Å thick, with its lowest 45% of atoms held. It has narrow (110) terraces, between close-packed steps. In rev-vdW-DF2's tests of this slab with Cl, CO and an adatom, a finer k-mesh than the energies' moved an energy of adsorption by up to 0.02 eV (0.9%), a wider cell (where the site was the same) by 0.010 eV (0.5%), and more held layers by 0.007 eV (0.4%), where the percentages are of those energies' mean size.", "method": "Plane-wave PAW DFT in our DFT code. rev-vdW-DF2 made the structures and vibrations, from starts that learned potentials proposed, and r²SCAN+rVV10, optB88-vdW and RPBE are single points on those structures. optB88-vdW is close kin to rev-vdW-DF2, so their agreement shows little. RPBE has no dispersion, so it binds large fragments too weakly, to the slab and to each other. A star marks what is adsorbed. Energies are electronic, with no zero-point energy unless they say so. PET-MAD ran with D3 dispersion. The slab is Mo99, with its lowest 45 atoms held, in a cell of 1.67 nm² by 25 Å, with a dipole correction. Its k-mesh is 2×2 shifted for structures and 2×2 shifted for energies, which are extrapolated from a Gaussian smearing of 0.2 eV. Each energy had a search for lower electronic states. rev-vdW-DF2's also tested for a magnet, and the other methods have spin only where it found one. In a bond or a structure the slab's atoms are marked (s) and the layer's (l), and z is from the slab's highest atom under the layer alone. Atoms count as bonded within 1.22 times the sum of their covalent radii plus 0.1 Å, and hollows of different stacking aren't told apart. Wavenumbers are with the slab held still, so by the reduced mass the stretch of a bond to one of its atoms is too low, by up to about half where that atom is much the lighter. The layer is held still too, so the stretch of a heavy atom's bond to one of its light atoms can be several times too low. The layer's copies are spectators, and whatever the equation names is added to them. Every structure has that same count, which stay whole on the slab but are arranged anew, and its energy is taken against the layer alone, as its own search arranged it, which needn't be the lowest way. What is added can squeeze the spectators into the rest of a small cell, which can cost more than on a wide face at this coverage. Only a metal atom that is added, bare or in a complex, may bond to spectators, and not if one of its ligands is their like. Any other bond to one counts as another species, and so as another step. Whether such a layer would form, or last at a process's temperature, isn't tested here.", "the_layer_alone_in_rev-vdW-DF2": {"copies_by_their_bonds": {"C to 1 Mo (×2); C to 2 Mo (×4)": 2}}, "known_errors": ["Against 9 binding energies of H, O and small molecules on Ru, Rh and Ir, derived from measurements, the mean absolute error was 0.33 eV (29% of the mean size) in rev-vdW-DF2, 0.49 (43%) in r²SCAN+rVV10, 0.33 (29%) in optB88-vdW and 0.29 (25%) in RPBE. In rev-vdW-DF2, all of them were too strong. RPBE's error is mostly that of NH₃ and two alkanes, which it binds too weakly or not at all. In rev-vdW-DF2, 7 differences between them of over 0.2 eV (0.61 on average) were 25% off, and 100% had the right sign. So rev-vdW-DF2 missed our pass mark (0.2 eV and 25%, with differences under 50% off and 85% right in sign). Trends between faces are barely tested. No measured case had a halogen, a precursor or a large ligand, or was on Mo or a compound.", "That check is of clean faces. Among spectators only two values were checked, water's binding among O on Ru and CO's barrier to burning among O on Rh (with 0.44 of a layer, against the measured 0.5), and the mean absolute error was 0.18 eV (20% of the mean size) in rev-vdW-DF2, 0.33 (37%) in r²SCAN+rVV10, 0.18 (21%) in optB88-vdW and 0.27 (30%) in RPBE. These are too few for a pass.", "A lower arrangement may exist. A fragment that is no step's reactant has seldom had such a start.", "Of 161 random states and tops on covered faces, a search twice as long from another seed found one lower by over 0.1 eV for 29 (18%), by 1.12 eV at most, and only a higher one for 25. It found one for 1 of the 2 that had none.", "In 14 random cases with no spin in the narrower cells, VASP's r²SCAN+rVV10 gave the saddles' heights over their two ends within 0.008 eV of this program's on average (1.0% of their mean size), and 0.04 eV at worst."], "search": "The learned potential PET-MAD relaxed 65 starts, and then 32 changes to the lowest. Some were set aside, as it broke up (3 starts). Another learned potential relaxed the lowest again. DFT relaxed 4 of the proposed structures.", "reaction": "CH4(g) + H2O(g) → CHOH* + 2 H2(g)", "its_energy_eV": {"covered": {"rev-vdW-DF2": 0.96, "r²SCAN+rVV10": 1.04, "optB88-vdW": 0.93, "RPBE": 1.62, "range": "0.69 eV, 61% of their mean size (0.11 eV without RPBE)", "signs": "agree"}, "clean": {"rev-vdW-DF2": 0.91, "r²SCAN+rVV10": 1.03, "optB88-vdW": 0.93, "RPBE": 1.73}}, "rise_from_the_clean_face_eV": {"rev-vdW-DF2": 0.05, "r²SCAN+rVV10": 0.01, "optB88-vdW": 0.0, "RPBE": -0.11, "range": "0.16 eV, of values near zero (0.05 eV without RPBE)", "signs": "differ, but only by RPBE's"}, "in_rev-vdW-DF2": {"bonded": "C to 2 Mo; O to 1 Mo", "bonded_on_the_clean_face": "C to 3 Mo; O to 1 Mo", "bonds_to_the_slab_Å": {"C1–Mo(s)": [2.1, 2.18], "O3–Mo(s)": [2.3]}, "own_bonds_Å": {"C1–H2": 1.1, "C1–O3": 1.45, "O3–H4": 0.99}, "bader_charge_e": -0.7, "bader_charges_e": {"C1": -0.21, "H2": 0.03, "O3": -1.06, "H4": 0.54}, "work_function_eV": {"the_layer_alone": 3.82, "with_it": 3.9}, "wavenumbers_cm-1": "93 178 244 319 507 620 630 885 1089 1268 2965 3325", "to_the_nearest_spectators_Å": ["O3–H(l) 3.66", "O3–H(l) 4.40"], "structure_Å": "C1 0.00 0.00 1.60; H2 0.26 -0.66 2.45; O3 -1.34 0.49 1.86; H4 -1.46 1.35 1.38; Mo(s) -1.21 -0.84 -0.01; Mo(s) 1.23 0.55 0.00; H(l) -4.91 1.33 1.93; H(l) -3.74 -3.18 2.18"}, "notes": ["Some of the clean face's values are from a cell of another width."], "run_times": ["a search for a fragment's layers with the learned potential PET-MAD (207 atoms): 6,317 s on 16 vCPUs (AMD EPYC).", "anneals by molecular dynamics, and relaxations with a learned potential, and not DFT (123 atoms): 147 s on one shared H100.", "relaxations with a learned potential, and not DFT, 2 runs (123 to 127 atoms): 2 s each on one shared H100.", "rev-vdW-DF2 relaxation of a slab in our DFT code, 8 runs (123 to 127 atoms): 201 to 530 s each on 16 vCPUs (AMD EPYC, Intel Xeon).", "rev-vdW-DF2 single point on a slab in our DFT code, with a search for lower electronic states, 4 runs (123 to 127 atoms): 87 to 1,463 s each on 16 vCPUs (AMD EPYC, Intel Xeon).", "a search for a fragment's poses with the learned potential PET-MAD (103 atoms): 272 s on 16 vCPUs (Intel Xeon).", "a search for a fragment's poses among spectators with the learned potential PET-MAD (127 atoms): 535 s on 16 vCPUs (Intel Xeon).", "r²SCAN+rVV10 single point on a slab in our DFT code, with a search for lower electronic states, 2 runs (123 to 127 atoms): 324 to 533 s each on 16 vCPUs (Intel Xeon).", "optB88-vdW single point on a slab in our DFT code, with a search for lower electronic states, 2 runs (123 to 127 atoms): 65 to 144 s each on 16 vCPUs (AMD EPYC, Intel Xeon).", "RPBE single point on a slab in our DFT code, with a search for lower electronic states, 2 runs (123 to 127 atoms): 43 to 52 s each on 16 vCPUs (AMD EPYC).", "rev-vdW-DF2 force constants of an adsorbate by finite differences in our DFT code (127 atoms): 891 s on 16 vCPUs (AMD EPYC)."]}